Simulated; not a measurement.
{"formula": "SrSnTeO6", "space_group": "P312", "property": "point defect", "of": {"defect": "interstitial H"}, "method": {"name": "r²SCAN supercell at one k-point, searched from several starting structures in PBEsol, corrected for its size, and set against HSE06's band edges", "program": "VASP 6.6.1, with our DFT code for the band edges and the permittivity, and pydefect 0.10.1 for the correction", "known_error": "This sort of defect wasn't checked systematically, but donors' levels deeper than 0.1 eV were 0.4 eV from measured ones on average, and anion vacancies' 0.6 eV; formation energies were 0.5 eV off for Schottky and Frenkel pairs, nearly all in halides, and a like calculation of neutral oxygen vacancies was 0.8 eV off."}, "notes": ["Charges from +1 to −1 were calculated, in a supercell of 72 atoms whose images lie 10.6 Å apart. There, at one mean-value k-point, away from Γ, VASP relaxed ten defect structures with PBEsol, and then, with r²SCAN, the best at each charge that the defect held. A relaxation stops, often at its first step in the second functional, once it is predicted to gain under 4 meV more in the first or 8 meV in the second, and that gain is counted. One that runs out of steps may have up to 50 meV left. The size correction (after Kumagai and Oba) uses a static permittivity of 7.1 to 9.5 by axis.", "Only its likeliest places were calculated, so a lower one may have been missed. Only the nearest neighbours are listed, so longer bonds may be left out. HSE06 often makes so wide a gap too narrow, by a few tenths of an eV or, in the widest, by over 2 eV, so levels may lie further from one edge or both than is given, and one just inside the true gap may be missed. The edges' error also passes into the formation energies of charged states, and of those with a shallow or localised carrier.", "The remaining notes are on the crystal's structure and ground state.", "The gap in r²SCAN is typically 20 to 30% too narrow, by our tests."], "caution": "Some of these results are doubtful; see the notes after them.", "structure": {"cell": {"a": 5.319, "c": 5.368}, "sites": [["Sr", "1a", 0, 0, 0], ["Sn", "1d", "1/3", "2/3", 0.5], ["Te", "1f", "2/3", "1/3", 0.5], ["O", "6l", 0.3847, 0.0186, 0.705]], "relaxed_in": "r²SCAN", "starting_structure": "a calculated one, made by putting other elements into a structure from the Materials Project or the Crystallography Open Database and relaxing it with the learned potential PET-OMat"}, "values": {"host_band_gap_eV": 4.59, "stable_charges": null, "transition_levels": [{"charges": "+1/0", "above_valence_band_eV": null, "below_conduction_band_eV": null}, {"charges": "0/-1", "above_valence_band_eV": null, "below_conduction_band_eV": null}], "formation_energy_with_fermi_level_at_valence_band_top_eV": {"+1": -2.25, "0": null, "-1": 5.39}, "formation_energy_with_fermi_level_in_mid_gap_eV": null, "growth_for_these_energies": {"favours_the_defect": "most", "chemical_potentials_from_elements_at_0_K_eV": {"H": -0.91}, "in_equilibrium_with": ["solid SnO₂ from the Materials Project", "solid SrTeO₃·H₂O from the Materials Project"]}, "unpaired_electrons": {"+1": 0, "0": 1, "-1": 0}}, "ground_state": {"method": "r²SCAN", "program": "our DFT code", "energy_above_hull_meV_per_atom": 0, "magnetic_order": "none"}, "notes_on_the_results": {"notes": ["Aligned by the mean electrostatic potential, HSE06's valence-band top lies 0.84 eV below r²SCAN's, and its conduction-band bottom 0.29 eV above r²SCAN's, whose gap is 3.46 eV with the supercell's settings. These values leave out spin–orbit coupling, which hardly changes the ground state's gap. Unless it is said below, a deep level stays put while those edges move, so its depth changes by that edge's shift.", "The charges' crossing (+1/−1) lies 3.82 eV above the valence-band top.", "At a charge of +1, it has 1 O at 1.01 Å. At a charge of −1, it has 1 O at 0.98 Å, and one O atom has moved 0.9 Å towards it. At a charge of 0 the defect has the localised electron. 28% of its orbital is on one Te, with 64% in all on five O nearby. The Te's 6 bonds to O, of 1.90 to 2.12 Å, lengthen by between 0.01 and 0.40 Å.", "From H₂ gas at 1000 K and 1 bar, whatever else that would form, H⁺ costs −2.45 eV with the Fermi level at the valence-band top.", "The following capture's numbers are only for information, and aren't settled, since the energy of one of its two charges isn't. At a charge of 0 the defect can capture a hole from the valence-band top, which frees 3.11 eV. The atoms then move, by 3.2 amu^½ Å in mass-weighted distance, and give 1.65 eV to phonons, so the emission peaks at 1.46 eV. Of that relaxation, 0.35 eV is the correction for the cell's size, mostly for the ions' polarisation beyond it. The motion and its forces are only those within the cell. By the forces that set off that motion, the phonons' mean energy is 58 meV, and so the Huang–Rhys factor is 28. That makes the band 0.73 eV wide at half its height in the cold, and 0.81 eV at 300 K. The two states' parabolas cross 0.32 eV up, which is the classical barrier to capture without light. Any error in HSE06's gap passes into these energies.", "In r²SCAN the lowest state at a charge of −1 came from the proton's own structure, and lies 0.60 eV below the best from the other starting structures. From +1 to that state the H stays bonded to O, and one Te–O bond lengthens from 2.12 to 2.78 Å.", "At a charge of 0 the electron is loosely trapped. In our tests such ones came out up to 1.1 eV deeper than in HSE06, so that charge's energy and levels aren't settled. That charge may be the lowest in mid-gap, so the energy there isn't settled. H is bonded at −1 as it is at +1, so it isn't a hydride there, and the two electrons are on the host.", "These numbers aren't settled, and are only for information. The charges that came out stable are +1, 0 and −1. With the Fermi level at the valence-band top, the formation energy came out at 0.86 eV at a charge of 0. A localised carrier's energy is from an orbital of the distorted cell without it, and moves with its band edge from r²SCAN to HSE06. Counted from the valence-band top, the runs put the level (+1/0) at 3.11 eV and the level (0/−1) at 4.53 eV. In mid-gap the formation energy came out at 0.05 eV.", "H₂ and O₂ are taken as no richer than at 1000 K and 1 bar, and all else is at 0 K. Steam and hydrogen's other gaseous compounds are counted only as solids at 0 K, so in a crystal that hydrogen reduces easily the true formation energy is higher. With the Fermi level less than 2.25 eV above the valence-band top its energy is below zero, so it would form until it had pushed the Fermi level back."]}, "run_times": {"this_property": ["Our DFT code, r²SCAN single point (9 atoms, 81 k-points): 8 s on 4 vCPUs (AMD EPYC).", "Our DFT code, HSE06 single point with band energies (9 atoms, 4×4×4 k-mesh, bands at 1 k-point): 14 s on 16 vCPUs (Intel Xeon).", "Our DFT code, r²SCAN single point with band energies (9 atoms, 6×6×6 k-mesh, bands at 4 k-points): 16 s on 4 vCPUs (Intel Xeon Platinum 8259CL).", "Our DFT code, r²SCAN DFPT Γ-point phonons, permittivity and Born charges with their ground state (9 atoms, 81 k-points, further k-points of its own for the field's response): 53 s on 4 vCPUs (Intel Xeon 6975P-C).", "pydefect, finite-size charge corrections, 15 runs: 2 to 3 s each on 4 vCPUs (AMD EPYC), summing to 44 s.", "Its runs, timed or not, include those on the perfect crystal, and any on an element, but not those behind its hull of competing phases."]}}